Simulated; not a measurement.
{"formula": "CsBiCl14", "space_group": "P1", "property": "electric field gradients and quadrupole couplings", "method": {"name": "r²SCAN+rVV10", "program": "dft", "known_error": "In our tests on 74 crystals, 83 quadrupole couplings of various elements lay typically 10% from the measured ones, and within 25% four times in five, though small ones can be far off."}, "notes": ["The gradients are for atoms at rest. Vzz is the tensor's principal value of largest size. A coupling is the size of eQVzz/h, for the isotope's tabulated quadrupole moment Q (Stone, IAEA, INDC(NDS)-0833, 2021, and for Bi arXiv:2503.19488). A site's number counts its element's sites in the structure's order. The gradients are calculated with harder PAW data than usual, which can change the gradients at elements other than Bi by about a tenth.", "Spin–orbit coupling is left out, which can move the gradients at and beside Bi. In our tests it moved some heavy elements' by next to nothing, and Bi's in Bi₂Se₃ by over half.", "The remaining notes are on the crystal's structure and ground state.", "DFT overbinds the Cl₃⁻ ion. In our test of the free ion, Cl⁻ and Cl₂ bind by 1.07 eV in CCSD(T), but by 1.50 in r²SCAN and 1.29 in HSE06. So a crystal that holds it can seem more stable than it is, by about that difference for each ion. In our tests on three salts of Br₃⁻ and I₃⁻, which are measured from the solid halogens, r²SCAN and HSE06 differed by under 0.1 eV, against 0.6 to 0.7 for those of F₃⁻.", "The gap of a halide in r²SCAN+rVV10 is typically 25 to 35% too narrow, by our tests."], "caution": "Some of these results are doubtful; see the notes after them.", "values": {"sites": {"Cs": {"Vzz_1e21_V_per_m2": 3.31, "asymmetry": 0.37, "isotope": "133Cs", "quadrupole_coupling_size_MHz": 0.275, "highest_NQR_line_MHz": 0.058}, "Bi": {"Vzz_1e21_V_per_m2": -26.4, "asymmetry": 0.77, "Vzz_axis": "at 15° to its shortest bond (to Cl)", "isotope": "209Bi", "quadrupole_coupling_size_MHz": 269, "highest_NQR_line_MHz": 42.7}, "Cl1": {"Vzz_1e21_V_per_m2": 54.3, "asymmetry": 0.11, "isotope": "35Cl", "quadrupole_coupling_size_MHz": 107, "highest_NQR_line_MHz": 53.7}, "Cl2": {"Vzz_1e21_V_per_m2": 46.2, "asymmetry": 0.07, "isotope": "35Cl", "quadrupole_coupling_size_MHz": 91.2, "highest_NQR_line_MHz": 45.6}, "Cl3": {"Vzz_1e21_V_per_m2": 11.1, "asymmetry": 0.86, "isotope": "35Cl", "quadrupole_coupling_size_MHz": 21.9, "highest_NQR_line_MHz": 12.2}, "Cl4": {"Vzz_1e21_V_per_m2": 54.7, "asymmetry": 0.02, "isotope": "35Cl", "quadrupole_coupling_size_MHz": 108, "highest_NQR_line_MHz": 54.0}, "Cl5": {"Vzz_1e21_V_per_m2": 52.5, "asymmetry": 0.03, "isotope": "35Cl", "quadrupole_coupling_size_MHz": 104, "highest_NQR_line_MHz": 51.9}, "Cl6": {"Vzz_1e21_V_per_m2": 41.9, "asymmetry": 0.21, "isotope": "35Cl", "quadrupole_coupling_size_MHz": 82.9, "highest_NQR_line_MHz": 41.7}, "Cl7": {"Vzz_1e21_V_per_m2": 18.9, "asymmetry": 0.04, "isotope": "35Cl", "quadrupole_coupling_size_MHz": 37.3, "highest_NQR_line_MHz": 18.6}, "Cl8": {"Vzz_1e21_V_per_m2": 57.0, "asymmetry": 0.04, "isotope": "35Cl", "quadrupole_coupling_size_MHz": 113, "highest_NQR_line_MHz": 56.3}, "Cl9": {"Vzz_1e21_V_per_m2": 47.1, "asymmetry": 0.01, "isotope": "35Cl", "quadrupole_coupling_size_MHz": 93.1, "highest_NQR_line_MHz": 46.5}, "Cl10": {"Vzz_1e21_V_per_m2": 13.1, "asymmetry": 0.76, "isotope": "35Cl", "quadrupole_coupling_size_MHz": 25.8, "highest_NQR_line_MHz": 14.1}, "Cl11": {"Vzz_1e21_V_per_m2": 54.3, "asymmetry": 0.03, "isotope": "35Cl", "quadrupole_coupling_size_MHz": 107, "highest_NQR_line_MHz": 53.6}, "Cl12": {"Vzz_1e21_V_per_m2": -10.9, "asymmetry": 0.54, "isotope": "35Cl", "quadrupole_coupling_size_MHz": 21.5, "highest_NQR_line_MHz": 11.2}, "Cl13": {"Vzz_1e21_V_per_m2": 48.6, "asymmetry": 0.03, "isotope": "35Cl", "quadrupole_coupling_size_MHz": 96.0, "highest_NQR_line_MHz": 48.0}, "Cl14": {"Vzz_1e21_V_per_m2": 54.9, "asymmetry": 0.03, "isotope": "35Cl", "quadrupole_coupling_size_MHz": 108, "highest_NQR_line_MHz": 54.2}}}, "structure": {"cell": {"a": 7.248, "b": 8.38, "c": 9.547, "alpha": 108.14, "beta": 100.82, "gamma": 94.61}, "sites": [["Cs", "1a", 0, 0, 0], ["Bi", "1a", 0.4826, 0.3826, 0.8217], ["Cl", "1a", -0.0491, 0.4447, 0.1742], ["Cl", "1a", 0.0682, 0.3465, 0.3385], ["Cl", "1a", 0.1108, 0.3041, 0.6756], ["Cl", "1a", 0.1888, 0.7797, 0.2931], ["Cl", "1a", 0.3297, 0.0178, 0.3555], ["Cl", "1a", 0.351, 0.7184, 0.9745], ["Cl", "1a", 0.4039, 0.3448, 0.0516], ["Cl", "1a", 0.4602, 0.8847, 0.875], ["Cl", "1a", 0.4904, 0.3966, 0.4687], ["Cl", "1a", 0.6033, 0.0907, 0.7545], ["Cl", "1a", 0.7561, 0.3577, 0.5635], ["Cl", "1a", 0.8135, 0.5803, -0.0338], ["Cl", "1a", 0.9552, 0.7183, 0.615], ["Cl", "1a", 1.0317, -0.033, 0.6339]], "relaxed_in": "r²SCAN+rVV10", "starting_structure": "a calculated one from the Alexandria database"}, "ground_state": {"method": "r²SCAN+rVV10", "program": "dft", "energy_above_hull_meV_per_atom": 69, "magnetic_order": "none"}, "notes_on_the_results": {"notes": ["By Löwdin's projections, Bi's p orbital along the axis of Vzz holds 0.64 electrons, and the two across it 0.60 each on average. These counts move charge from anions to cations, so they compare only between sites with like neighbours, and to about 0.03 electron. In our tests an imbalance of under 0.2 electron followed the gradient poorly.", "Where the asymmetry is near 1, Vzz's sign and axis say little.", "The remaining notes are on the crystal's structure and ground state.", "The crystal's relaxation moved far from the starting structure."]}, "run_times": {"this_property": ["r²SCAN+rVV10 single point with electric field gradients (16 atoms, 96 k-points, 800 eV cutoff): 78 s on 16 vCPUs (AMD EPYC).", "r²SCAN+rVV10 single point (16 atoms, 96 k-points): 34 s on 16 vCPUs (Intel Xeon).", "Together these used 30 vCPU-minutes."]}}